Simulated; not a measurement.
{"formula": "Au7Zn2Al", "space_group": "C2/c", "property": "Bader charges", "method": {"name": "r²SCAN, with Bader's analysis of the density", "program": "our DFT code", "known_error": "In our tests on over 100 crystals, our DFT code's and VASP's mean charges of an element differed by 0.01 e in the median, and by about 0.3 e at most, in perchlorates, where our DFT code's match a calculation with all the electrons."}, "notes": ["Sites are numbered by element in the order of the structure's list, and are given only where an element's atoms differ by 0.05 e or more.", "A Bader charge is not an oxidation state: in a salt it's usually smaller, and in an alloy it also counts how the atoms share the space.", "Our own script averages the atoms' charges, and gives any maximum of the density on a bond between two like atoms of a non-metal or metalloid to those atoms.", "Electrons between the atoms, as in an electride, count as an atom's unless the density has a maximum there.", "The values leave out spin–orbit coupling."], "values": {"mean_charges_e": {"Au": -0.48, "Zn": 0.67, "Al": 2.01}, "charges_of_unlike_sites_e": {"Au1": -0.46, "Au2": -0.46, "Au3": -0.47, "Au4": -0.52}, "mean_basin_volumes_Å3": {"Au": 19.7, "Zn": 11.1, "Al": 6.1}}, "structure": {"cell": {"a": 14.075, "b": 5.613, "c": 9.404, "beta": 116.35}, "sites": [["Au", "4e", 0, 0.1156, 0.25], ["Au", "8f", 0.0927, 0.3127, 0.569], ["Au", "8f", 0.1212, 0.185, 0.0222], ["Au", "8f", 0.1909, 0.4153, 0.3606], ["Zn", "8f", 0.2032, 0.051, 0.8227], ["Al", "4e", 0, 0.597, 0.25]], "relaxed_in": "r²SCAN", "starting_structure": "a calculated one from the Alexandria database"}, "ground_state": {"method": "r²SCAN", "program": "our DFT code", "energy_above_hull_meV_per_atom": 12, "magnetic_order": "none"}, "run_times": {"this_property": ["Our DFT code, r²SCAN single point with Bader charges (20 atoms, 288 k-points): 55 s on 16 vCPUs (Intel Xeon)."]}}